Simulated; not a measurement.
{"series": "Substitutes for P, and its vacancy, at the Lomer edge dislocation (P core) in InP", "what_changes": "the defect", "about": "These values are gathered from the members' own records, and the series may have further members that aren't given here. A pair of members is compared in the methods that have both. The methods disagree on it if two put it in opposite orders, each by more than any stated margin, and it's otherwise too close to tell if one is within that margin. Signs are counted likewise. A percentage is null where the mean size is within the margin. Agreement between methods doesn't show that they're right.", "quantities": [{"quantity": "the binding energy at the best place found, with the Fermi level at mid-gap unless a note says otherwise, in eV (positive for attraction)", "methods_and_checks": ["Plane-wave PAW DFT, on periodic arrays of dislocations 1 to 4 nm apart. r²SCAN relaxed the structures, and the other methods are single points. This kind of calculation missed its small check against measurements. In Si, r²SCAN binds neutral O 44% and neutral B 90% more strongly than measured, and neutral Au 53% more weakly, though measurements average over sites. A weaker check of sites, mostly against images of nitride alloys, passed with 9 of 10: in eight cases in GaN, AlN and diamond (four from one experiment) r²SCAN puts the solute on the observed side of the core, as its size alone would, and in GaN it picks the dislocation that gathers more Al, but not the one that gathers more Mg. Binding energies in other hosts, and the charge levels, are unchecked."], "members": [{"member": "vacancy", "note": "Its charge is +1 at the core and +1 in the perfect crystal. Its record lists doubts.", "r²SCAN": 1.22, "HSE06": 1.24, "dielectric-dependent r²SCAN hybrid": 1.23}, {"member": "C", "note": "Its charge is −1 at the core and −1 in the perfect crystal. Its record lists doubts.", "r²SCAN": 0.9, "HSE06": 0.97, "dielectric-dependent r²SCAN hybrid": 0.97}, {"member": "N", "note": "Its record lists doubts.", "r²SCAN": 1.3, "HSE06": 1.37, "dielectric-dependent r²SCAN hybrid": 1.37}, {"member": "O", "note": "Its charge is +1 at the core and +1 in the perfect crystal. Its record lists doubts.", "r²SCAN": 1.36, "HSE06": 1.39, "dielectric-dependent r²SCAN hybrid": 1.41}, {"member": "Si", "note": "Its charge is −1 at the core and −1 in the perfect crystal. Its record lists doubts.", "r²SCAN": 0.86, "HSE06": 0.89, "dielectric-dependent r²SCAN hybrid": 0.9}, {"member": "S", "note": "Its charge is +1 at the core and +1 in the perfect crystal. Its record lists doubts.", "r²SCAN": 0.2, "HSE06": 0.19, "dielectric-dependent r²SCAN hybrid": 0.19}, {"member": "Ga", "note": "Its charge is −1 at the core and 0 in the perfect crystal. Its record lists doubts.", "r²SCAN": 1.29, "HSE06": 1.28, "dielectric-dependent r²SCAN hybrid": 1.34}, {"member": "Ge", "note": "Its charge is −1 at the core and −1 in the perfect crystal. Its record lists doubts."}, {"member": "As", "note": "Its record lists doubts.", "r²SCAN": 0.15, "HSE06": 0.16, "dielectric-dependent r²SCAN hybrid": 0.15}, {"member": "In", "note": "Its charge is 0 at the core and +1 in the perfect crystal. Its record lists other doubts.", "r²SCAN": 1.33, "HSE06": 1.34, "dielectric-dependent r²SCAN hybrid": 1.31}, {"member": "Sb", "note": "Its record lists doubts.", "r²SCAN": 0.46, "HSE06": 0.47, "dielectric-dependent r²SCAN hybrid": 0.48}, {"member": "Bi", "note": "Its record lists doubts.", "r²SCAN": 0.6, "HSE06": 0.61, "dielectric-dependent r²SCAN hybrid": 0.62}]}]}